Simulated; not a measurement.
{"formula": "Pd6Cu5Te", "space_group": "Immm", "property": "optical response and colour of a metal", "method": {"name": "r²SCAN", "program": "dft", "known_error": "In our tests on 21 metals, its reflectance near 633 nm missed the measured one by 4 percentage points in the median, but by 19 to 28 in copper, TiN and AuAl₂, and in an earlier test by 38 in VN."}, "notes": ["The spectrum is that of independent particles, without local fields or spin–orbit coupling. The free electrons' damping isn't calculated, but taken as 0.1 eV. The transitions between bands are smeared by 0.1 eV, and their lifetimes, which would smooth peaks and dips, are left out.", "A reflectance is a flat surface's at normal incidence, and the colour is that of its mirror reflection in daylight. They and ε are means over polarisations. The film is free-standing and has that mean ε, and the sunlight is AM1.5G. The sphere is far smaller than the wavelength, and a value for a range is a mean over photon energy.", "r²SCAN puts the filled d bands of Cu too high, so any transitions from them begin too low, in a true metal by some tenths of an eV.", "The lowest plasmon is taken as the first energy at which ε₁ rises through zero with an ε₂ under 2, or under 5 if that zero is sharp."], "structure": {"cell": {"a": 4.062, "b": 6.839, "c": 12.179}, "sites": [["Pd", "4g", 0, 0.2351, 0], ["Pd", "8l", 0, 0.2534, 0.3329], ["Cu", "2b", 0, 0.5, 0.5], ["Cu", "4i", 0, 0, 0.1707], ["Cu", "4j", 0.5, 0, 0.3233], ["Te", "2c", 0.5, 0.5, 0]], "relaxed_in": "r²SCAN", "starting_structure": "a calculated one from the Alexandria database"}, "values": {"unscreened_plasma_energy_of_free_electrons_eV": 4.16, "least_unscreened_plasma_energy_over_polarisations_eV": 3.5, "polarisation_of_plasmon_and_onset": "along b", "lowest_plasmon_eV": null, "interband_onset_eV": null, "reflectance_percent": {"450 nm": 53, "550 nm": 59, "633 nm": 62, "650 nm": 63}, "permittivity_at_633_nm": {"ε1": -7.8, "ε2": 19}, "interband_ε2": {"0.5 eV": 90, "0.75 eV": 58, "1 eV": 41, "1.25 eV": 33, "1.5 eV": 27, "2 eV": 18, "3 eV": 10, "5 eV": 6.0}, "plasmonic_quality_−ε1/ε2_at_633_nm": 0.42, "colour_CIELAB": {"L*": 81, "a*": 0, "b*": 5, "C*": 5}, "sunlight_absorbed_by_an_opaque_piece_percent": 36, "daylight_through_a_10_nm_film_percent": 27, "width_of_hyperbolic_range_eV": 0.0, "absorption_of_a_small_sphere_in_water_um2_per_um3": {"400 to 700 nm": 20, "700 to 1350 nm": 4.4}, "mean_interband_ε2_from_800_to_2500_nm": 46}, "ground_state": {"method": "r²SCAN", "program": "dft", "energy_above_hull_meV_per_atom": 23, "magnetic_order": "none"}, "notes_on_the_results": {"notes": ["The free electrons' plasma energy is 4.16 eV (3.5 along a, 5.1 along b and 3.7 along c). The plasmon is given for light polarised along b, where the crystal conducts best. That polarisation's ε₁ first rises through zero at 6.35 eV, but with an ε₂ of 3.9 that is too damped to count as a plasmon. With such a loss a zero counts only if its width is under a fifth of its energy, and this one's width is 3.84 eV. That polarisation has no plasmon up to 24 eV.", "For light polarised along b, the ε₂ of the transitions between bands is already over 1 at 0.3 eV, the lowest energy that is looked at, so no onset is given.", "At 633 nm, depending on the polarisation, it reflects 59% along a, 67% along b and 61% along c, a contrast of 7 points by the unrounded values.", "The absorption of a small sphere of it in water has no strong, clear peak between 0.5 and 5 eV, but rises to 71 μm² per μm³ by 5 eV. The sphere's plasmon needs ε₁ near −3.5 and a small ε₂.", "From 6.85 eV to 7.46 eV, ε₁ is negative for one polarisation and positive for another, and that is the widest of several such stretches. But to count as hyperbolic it has to be larger in size than ε₂ in both, and no such range is 0.05 eV wide. Within that stretch it comes nearest at 7.04 eV, where ε is 0.24 + 4.3i along a, 0.27 + 4.3i along b and −0.24 + 4.3i along c."]}, "run_times": {"this_property": ["r²SCAN single point with independent-particle optics (12 atoms, 432 k-points, 194 bands, k·p interpolation between the k-points): 5.7 min on 4 vCPUs (AMD EPYC)."]}}